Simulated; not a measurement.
{"formula": "TaZn2Ga", "space_group": "P4/mmm", "property": "orbital make-up of the electronic states", "method": {"name": "r²SCAN, with Löwdin's projections of the states", "program": "our DFT code", "known_error": "In our tests on 61 crystals, our DFT code and VASP agreed within 0.05 eV on a centre and 1 point on a share nine times in ten, but another choice of orbitals often changes a share by 10 to 60% of itself, and typically moves a centre by 0.1 eV, or by 0.3 for an early metal's d and 0.7 for a metal's p."}, "notes": ["Our DFT code projects the states on free atoms' orbitals, made orthogonal by Löwdin's method, and our own script averages over energy, so counts and shares are approximate.", "A shell's centre is the mean energy of the middle 80% of its filled states, over all its element's atoms, and its marks are the means around their 10% and 90% points. Its count includes its share of the bonds, so a formally empty shell has one too.", "In our tests against measurement (in arXiv:1505.05245 and arXiv:2007.11150), r²SCAN put the d states of Zn and Cd 1.6 to 3.2 eV too high.", "Energies are from the Fermi level, and states are counted down to −17 eV. A shell may have gaps between its marks, so its centre is a mean and needn't be a level. Weight in a distant band can pull a mark far out, and the centre too.", "Densities of states are of both spins, and are converged to about 5%, except beside narrow peaks and in dips. Those at the Fermi level are averaged over about 0.1 eV, so beside a steep edge they take in its tail.", "The rest of the states lies in shells that aren't named, such as most elements' outer s, or in no orbital, as between the atoms. Most metals' empty p shells aren't projected on, so their neighbours' counts and shares take in part of that weight.", "These states are calculated without spin–orbit coupling, which would split Ta 5d."], "values": {"filled_shells": {"Ta 5d": {"electrons_per_atom": 4.8, "centre_eV": -2.66, "lower_mark_eV": -6.8, "upper_mark_eV": -0.8}, "Zn 3d": {"electrons_per_atom": 9.9, "centre_eV": -7.93, "lower_mark_eV": -8.4, "upper_mark_eV": -7.4}, "Ga 4s": {"electrons_per_atom": 1.3, "centre_eV": -7.67, "lower_mark_eV": -10.3, "upper_mark_eV": -4.0}, "Ga 4p": {"electrons_per_atom": 2.8, "centre_eV": -4.27, "lower_mark_eV": -8.4, "upper_mark_eV": -1.6}}, "states_at_the_fermi_level_per_eV_per_atom": 0.18, "mean_states_per_eV_per_atom_in_ranges_from_the_fermi_level": {"−1.5 to 0 eV": 0.26, "−0.3 to 0 eV": 0.21, "0 to 0.3 eV": 0.16, "0 to 1.5 eV": 0.39}, "shares_at_the_fermi_level_percent": {"Ta 5d": 66, "Ga 4p": 17, "Zn 3d": 3, "the rest": 15}, "states_at_the_fermi_level_per_eV_per_atom_of_its_element": {"Ta 5d": 0.48, "Zn 3d": 0.01, "Ga 4s": 0.003, "Ga 4p": 0.12}}, "structure": {"cell": {"a": 3.868, "c": 3.969}, "sites": [["Ta", "1a", 0, 0, 0], ["Zn", "2e", 0, 0.5, 0.5], ["Ga", "1c", 0.5, 0.5, 0]], "relaxed_in": "r²SCAN", "starting_structure": "a calculated one from the Open Quantum Materials Database"}, "ground_state": {"method": "r²SCAN", "program": "our DFT code", "energy_above_hull_meV_per_atom": 0, "magnetic_order": "none"}, "notes_on_the_results": {"notes": ["Within 1.5 eV of the Fermi level the density of states, per eV and atom and averaged over about 0.1 eV, is highest (0.75) at +1.35 eV. Within 1.5 eV of the Fermi level it is lowest (0.14) at +0.30 eV."]}, "run_times": {"this_property": ["Our DFT code, r²SCAN single point with density of states (4 atoms, 9×9×9 k-mesh, 17×17×17 k-mesh for the density of states): 18 s on 4 vCPUs (AMD EPYC)."]}}